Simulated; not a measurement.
{"formula": "Sr2Sn", "space_group": "Pnma", "property": "point defect", "of": {"defect": "interstitial Sr"}, "method": {"name": "r²SCAN supercell at one k-point, searched from several starting structures in PBEsol, corrected for its size, and set against HSE06's band edges", "program": "VASP 6.6.1, with our DFT code for the band edges and the permittivity, and pydefect 0.10.1 for the correction"}, "notes": ["Charges from +2 to 0 were calculated, in a supercell of 48 atoms whose images lie 13.2 Å apart. There, at one mean-value k-point, away from Γ, VASP relaxed eight defect structures with PBEsol, and then, with r²SCAN, the best at each charge that the defect held. A relaxation stops, often at its first step in the second functional, once it is predicted to gain under 4 meV more in the first or 8 meV in the second, and that gain is counted. One that runs out of steps may have up to 50 meV left. The size correction (after Kumagai and Oba) uses a static permittivity of 21 to 25 by axis, from our DFT code's perturbation theory with r²SCAN. That functional gives this crystal a direct gap of only 0.52 eV, so the permittivity is a rough one, from a coarse k-mesh that avoids the points of high symmetry.", "Only its likeliest places were calculated, so a lower one may have been missed. Only the nearest neighbours are listed, so longer bonds may be left out."], "caution": "Some of these results are doubtful; see the notes after them.", "values": {"host_band_gap_eV": 0.59, "stable_charges": [2, 1, 0], "further_charges_may_be_stable": true, "transition_levels": [{"charges": "+2/+1", "above_valence_band_eV": 0.56, "below_conduction_band_eV": 0.03, "kind": "shallow donor"}, {"charges": "+1/0", "above_valence_band_eV": 0.58, "below_conduction_band_eV": 0.01, "kind": "shallow donor"}], "formation_energy_with_fermi_level_at_valence_band_top_eV": {"+2": 1.21, "+1": 1.77, "0": 2.36}, "formation_energy_with_fermi_level_in_mid_gap_eV": 1.8, "growth_for_these_energies": {"favours_the_defect": "most", "chemical_potentials_from_elements_at_0_K_eV": {"Sr": 0.0}, "in_equilibrium_with": ["elemental Sr"]}, "opposite_growth": {"chemical_potentials_from_elements_at_0_K_eV": {"Sr": -0.67}, "in_equilibrium_with": ["solid SrSn from the Materials Project"], "adds_to_formation_energy_eV": 0.67}}, "structure": {"cell": {"a": 8.462, "b": 5.377, "c": 10.102}, "sites": [["Sr", "4c", 0.0205, 0.25, 0.1793], ["Sr", "4c", 0.1544, 0.25, 0.5745], ["Sn", "4c", 0.2518, 0.25, 0.8941]], "relaxed_in": "r²SCAN", "starting_structure": "a measured one from the Crystallography Open Database"}, "ground_state": {"method": "r²SCAN", "program": "our DFT code", "energy_above_hull_meV_per_atom": 0, "magnetic_order": "none"}, "notes_on_the_results": {"notes": ["Aligned by the mean electrostatic potential, HSE06's valence-band top lies 0.10 eV below r²SCAN's, and its conduction-band bottom 0.03 eV below r²SCAN's, whose gap is 0.52 eV with the supercell's settings. These values leave out spin–orbit coupling, which narrows the ground state's gap by 0.02 eV. Unless it is said below, a deep level stays put while those edges move, so its depth changes by that edge's shift.", "The level (+2/+1) is shallow: no deeper state of its electron was found by a search that began in PBEsol, and a hydrogen-like model with a calculated band mass of 0.26 free-electron masses binds it by roughly 0.027 eV. The level (+1/0) is shallow: no deeper state of its electron was found by a search that began in PBEsol, and a hydrogen-like model with a calculated band mass of 0.26 free-electron masses binds it by under 0.01 eV.", "At a charge of +2, it has 4 Sr at 3.10 to 3.44 Å and 4 Sn at 3.15 to 3.40 Å, and 2 Sr atoms have moved 0.6 to 0.8 Å away from it.", "No run was made at a negative charge, since the search stops where PBEsol shows no level of the defect's own for more electrons, so such a state isn't ruled out.", "The remaining notes are on the crystal's structure and ground state.", "Learned potentials relaxed some other structures of this formula and put them higher, and DFT didn't calculate them, so one may still be lower.", "At its size, the gap in r²SCAN is typically 20 to 40% too narrow, by our tests, and can be under half the real one."], "on_the_method": {"known_error": "This sort of defect wasn't checked systematically, but donors' levels deeper than 0.1 eV were 0.4 eV from measured ones on average, and anion vacancies' 0.6 eV; formation energies were 0.5 eV off for Schottky and Frenkel pairs, nearly all in halides, and a like calculation of neutral oxygen vacancies was 0.8 eV off."}}, "run_times": {"this_property": ["Our DFT code, r²SCAN single point, 2 runs (12 atoms): 14 s (24 k-points) and 25 s (90 k-points) on 4 vCPUs (Intel Xeon).", "Our DFT code, HSE06 single point with band energies (12 atoms, 32 k-points, bands at 2 k-points): 91 s on 32 vCPUs (AMD EPYC).", "Our DFT code, r²SCAN single point with band energies (12 atoms, 54 k-points, bands at 4 k-points): 20 s on 4 vCPUs (Intel Xeon).", "Our DFT code, r²SCAN DFPT permittivity and Born charges with their ground state (12 atoms, 24 k-points): 2.7 min on 16 vCPUs (AMD EPYC).", "Our DFT code, r²SCAN DFPT Γ-point phonons with their ground state (12 atoms, 24 k-points): 6.1 min on 16 vCPUs (AMD EPYC).", "pydefect, finite-size charge corrections, 6 runs: 2 to 3 s each on 4 vCPUs (AMD EPYC), summing to 16 s.", "Its runs, timed or not, include those on the perfect crystal, and any on an element, but not those behind its hull of competing phases."]}}